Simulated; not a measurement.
{"formula": "MoS2", "space_group": "P6_3/mmc", "property": "point defect", "of": {"defect": "Y on Mo's site"}, "method": {"name": "HSE06 supercell at one k-point, with the atoms relaxed from where r²SCAN+rVV10 left them after a search in PBEsol, and corrected for its size, with r²SCAN+rVV10's changes of energy in a larger supercell of 114 atoms", "program": "VASP 6.6.1, with our DFT code for the band gap and the permittivities, and pydefect 0.10.1 for the correction", "known_error": "This sort of defect wasn't checked systematically, but donors' levels deeper than 0.1 eV were 0.3 eV from measured ones on average, and anion vacancies' 0.5 eV; those tests had no larger supercell and no relaxation in the hybrid. This method failed a later check on impurities of many sorts, though it would have passed without the cases in Ge. It missed 11 of 52 measured levels, and we allowed at most a fifth. With each missed one put at a band edge, it was off by 17% of the gap on average, and a guess of mid-gap by 24%. That leaves out 54 more, which it hadn't settled or hadn't been run for. Of the 33 in hosts other than Ge it missed 2, and was off by 9%, against that guess's 24%."}, "notes": ["Charges from +1 to −1 were calculated, in a supercell of 54 atoms whose images lie 9.5 Å apart. There, at one mean-value k-point, away from Γ, VASP relaxed 13 defect structures with PBEsol, and then, with r²SCAN+rVV10, the best at each charge that the defect held. A relaxation stops, often at its first step in the second functional, once it is predicted to gain under 4 meV more in the first or 8 meV in the second, and that gain is counted. One that runs out of steps may have up to 50 meV left. The size correction (after Kumagai and Oba) uses a static permittivity of 5.8 to 14.8 by axis.", "No charge more negative than −1 was calculated, though it may reach one, so a level may be missing. This Y has three valence electrons fewer than the Mo that it replaces, so the defect could take electrons as far as a charge of −3, and may well have further acceptor levels. Only the nearest neighbours are listed, so longer bonds may be left out."], "caution": "Some of these results are doubtful; see the notes after them.", "values": {"host_band_gap_eV": 1.45, "stable_charges": [0, -1], "further_charges_may_be_stable": true, "transition_levels": [{"charges": "0/-1", "above_valence_band_eV": 0.14, "below_conduction_band_eV": 1.32}]}, "structure": {"cell": {"a": 3.173, "c": 12.435}, "sites": [["Mo", "2c", "1/3", "2/3", 0.25], ["S", "4f", "1/3", "2/3", 0.6249]], "relaxed_in": "r²SCAN+rVV10", "starting_structure": "a measured one from the Crystallography Open Database"}, "ground_state": {"method": "r²SCAN+rVV10", "program": "our DFT code", "energy_above_hull_meV_per_atom": 0, "magnetic_order": "none"}, "notes_on_the_results": {"notes": ["VASP then relaxed the perfect cell and three of the defect's structures in HSE06, on the same lattice but without dispersion forces. The perfect cell's atoms moved by up to 0.02 Å, which gained 0.19 eV, and the defect's structures were given the same moves beforehand. The valence-band top is the perfect cell's highest level, moved by r²SCAN's step from its k-point to the true top. The gap of 1.45 eV is HSE06's by our DFT code on r²SCAN's structure, less the 0.02 eV by which relaxing narrowed it at the cell's k-point.", "With r²SCAN+rVV10, VASP also relaxed the states that are stable or nearly so in a larger supercell, of 114 atoms whose images lie 13.8 Å apart, and corrected them likewise. That changed their energies by −0.38 eV at 0 and −0.44 eV at −1. HSE06 wasn't run in that cell, and its energies at those charges are given the same changes.", "As the Fermi level rises through the gap, the defect's charge goes from 0 to −1. (0/−1) lies 0.14 eV above the valence-band top and 1.32 eV below the conduction-band bottom. No positive state was found to be stable in the gap.", "Counting from the valence-band top, the study from r²SCAN+rVV10's energies, in HSE06's gap of 1.47 eV on r²SCAN's structure, has (0/−1) at 0.15 eV.", "At a charge of −1, it has 6 S at 2.57 Å, where Mo had 6 S at 2.39 Å. At a charge of 0, with one unpaired electron and 87% of the atoms' spin on six Mo, it has 6 S at 2.56 to 2.60 Å, where Mo had 6 S at 2.39 Å.", "In HSE06 some of the charge is in a band at a charge of +1, so that state is left out.", "The defect's own relaxation in HSE06 gained 0.04 eV at 0 and 0.00 eV at −1.", "In r²SCAN another spin lay about as low at a charge of −1. The hybrid wasn't run with that spin, so such a charge may be more stable than it seems here.", "The functionals r²SCAN+rVV10, HSE06 and DD-RSH-CAM agree that this defect can turn negative (an acceptor level), and that it is stable at a charge of 0 and −1. A level counts here however deep it is, and needn't dope the crystal. Further charges may be stable in each. The one level that can be compared is (0/−1): r²SCAN+rVV10, HSE06 and DD-RSH-CAM put it 10%, 10% and 10% of the way up their gaps, and differ by under 1% of the gap. These results aren't independent: each hybrid starts from r²SCAN+rVV10's structures and spins and tries no other charge, and r²SCAN+rVV10 takes HSE06's band edges.", "Across a series of dopants on Mo's site in this crystal, r²SCAN+rVV10, HSE06 and DD-RSH-CAM agree on the trend of the levels that all three give as values. Among 20 dopants, 224 pairs of those levels have the same charges and lie at least 5% of the gap apart in some functional, and all three put 224 of these pairs in the same order. That leaves out any level that one of them doesn't settle, on which they may agree less. On whether a dopant can turn positive, negative, both or neither anywhere in the gap, they agree for 19 of the 20 whose stable charges all three give.", "The remaining notes are on the crystal's structure and ground state.", "At its size, the gap in r²SCAN+rVV10 is typically 20 to 40% too narrow, by our tests, and can be under half the real one."]}, "run_times": {"this_property": ["Our DFT code, r²SCAN single point, 2 runs (6 atoms): 4 s (98 k-points) and 9 s (432 k-points) on 4 vCPUs (Intel Xeon).", "Our DFT code, r²SCAN single point with band energies, 4 runs (6 atoms): from 7 s (98 k-points, bands at 8 k-points) to 11 s (98 k-points, bands at 79 k-points) on 4 vCPUs (Intel Xeon), summing to 34 s.", "Our DFT code, HSE06 single point with band energies (6 atoms, 243 k-points, bands at 4 k-points): 47 s on 16 vCPUs (Intel Xeon).", "Our DFT code, r²SCAN DFPT Γ-point phonons, permittivity and Born charges with their ground state (6 atoms, 243 k-points, further k-points of its own for the field's response): 12 s on 16 vCPUs (Intel Xeon).", "pydefect, finite-size charge corrections, 17 runs: 2 to 4 s each on 4 vCPUs (AMD EPYC), summing to 46 s.", "Its runs, timed or not, include those on the perfect crystal, and the semilocal search for the defect's structures."]}}